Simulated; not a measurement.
{"step": "H in the O vacancy → the vacancy + H on a nearby anion, in a cell of charge +1", "site": "a vacancy of O", "place": "2.9 Å into the amorphous HfO₂ from interface 2, amorphous HfO₂ over amorphous SiO₂", "stack": "amorphous HfO₂ on amorphous SiO₂", "series": ["the step H in the O vacancy → the vacancy + H on a nearby anion, in a cell of charge +1, at the O vacancy of amorphous HfO₂ in a stack of amorphous HfO₂ on amorphous SiO₂, by its depth at interface 2, amorphous HfO₂ over amorphous SiO₂"], "model": "The clean cell has 225 atoms and is 11.0 × 11.0 Å in the plane. It repeats 12 Å of amorphous HfO₂ and 12 Å of amorphous SiO₂, with no vacuum. The periodic stack has 12 Å of amorphous HfO₂ and 12 Å of amorphous SiO₂, with two abrupt interfaces and no hydrogen. Both glasses were melted and quenched together, with walls to keep their cations from mixing, on the learned potential NEP89, and then annealed on the learned potential PET-MAD, while a restraint kept the layers from polarising along the normal. This one was chosen from 12 that r²SCAN relaxed, by their energies, gaps, built-in fields and odd coordinations. r²SCAN aged it by keeping whichever of 441 local disturbances lowered it, and relaxed its atoms and its period at a fixed area. It is one model of many possible local structures.", "method": "Plane-wave PAW DFT in our DFT code, with waves that fade out about a cutoff of 510 eV and end at 561, the one k-point (¼, ¼, ¼) and 0.01 eV of Gaussian smearing. A model of springs sketched routes for this step, with its possible partners and the sides from which they meet. A learned potential followed those, and proposed 4 routes. The meta-GGA r²SCAN took a single point at each one's top, and relaxed the ends of each, with all atoms free in a fixed lattice. It ran a climbing-image nudged elastic band of five inner images on 1 of them. The screened hybrid HSE06 then relaxed that route's ends and band again. The values in the double range-separated hybrid HISS are single points on HSE06's structures. A charge's periodic images are removed by this study's own solution of Komsa and Pasquarello's model for layered dielectrics. A band edge is the bulk's in the same functional, lined up by the potential in its layer. Every functional's start, top and end were solved with a search for lower electronic states. This is one step at one site of one model, and another mechanism can be lower. The energies have no vibrations, tunnelling or temperature.", "known_errors": "Against 10 measured activation energies of H₂'s reaction with dangling bonds and of the H's loss, with zero-point terms, HSE06 was 0.35 eV off on average (16% of their size). That missed our marks, but beat predicting no change between like cases. The others' mean misses were: HISS 0.36 eV (17%), r²SCAN 0.39 eV (18%). At the Si and Ge of a channel, its barriers counted from H₂ in the gas were on average 0.33 eV too low (21%), and its energies to free an H atom 0.48 eV too high (18%). Some of the measured barriers count from H₂ dissolved in the oxide, which could move that first error by 0.1 eV (6%) either way. Those are all in Si, SiGe, SiC or SiO₂, and no other material's, passivant's or step's energy was checked. In 162 cases drawn at random, a wider search from another seed found a top over 0.1 eV lower in r²SCAN for 11, by up to 1.05 eV (65% of its barrier). In 124 cases, VASP's r²SCAN barrier on the same structures differed by 0.01 eV on average (0.9%).", "notes": ["In r²SCAN another route's end, with the products placed otherwise, lies 0.35 eV under this one's, so the barrier from there is that much higher."], "conventions": "The reaction energy is the end's less the start's. Each is this route's own local minimum, with the reactants or the products side by side, and their lowest form can lie well under it. Atoms keep their numbers in the clean stack, but for added ones and the site's own H, which follow those, and z runs across the layers. Each near atom is given in one periodic image, so a bond may cross the cell's edge. An IAO charge is an atom's charge in our DFT code's intrinsic atomic orbitals. This thin cell's gap is wider than the bulk's, so it can hold a carrier on atoms that it would leave in a thick layer.", "bonds_in_HSE06": {"broken": ["Hf26–H226", "Hf31–O203"], "formed": ["O103–H226"]}, "barrier_eV": {"HSE06": 3.25, "HISS": 3.5, "r²SCAN": 3.3}, "reverse_barrier_eV": {"HSE06": 0.11, "HISS": 0.16, "r²SCAN": 0.06}, "reaction_energy_eV": {"HSE06": 3.14, "HISS": 3.34, "r²SCAN": 3.24}, "agreement_of_the_functionals": {"spread_of_the_barrier": "0.25 eV, or 8% of HSE06's barrier", "all_give_the_reaction_energy_one_sign": true}, "paths": {"HSE06": {"distance_along_it_angstrom": [0.0, 0.47, 1.1, 1.65, 2.17, 2.7, 3.15], "uncorrected_energy_eV": [0.0, 0.27, 1.91, 3.25, 3.2, 3.15, 3.14], "lengths_angstrom": {"Hf2–H226": [2.21, 2.19, 2.12, 2.2, 2.38, 2.46, 2.48], "Hf26–H226": [1.97, 2.23, 2.84, 3.27, 3.63, 3.76, 3.79], "Hf31–O203": [2.18, 2.21, 2.25, 2.28, 2.43, 2.87, 3.09], "Hf31–H226": [2.84, 2.74, 2.49, 2.44, 2.64, 2.77, 2.81], "O103–H226": [2.54, 2.32, 1.7, 1.08, 0.99, 0.98, 0.98]}}, "r²SCAN": {"distance_along_it_angstrom": [0.0, 0.4, 0.86, 1.35, 1.79, 2.29, 2.97], "uncorrected_energy_eV": [0.0, 0.14, 0.96, 2.6, 3.29, 3.26, 3.24], "lengths_angstrom": {"Hf2–H226": [2.21, 2.2, 2.13, 2.12, 2.24, 2.41, 2.48], "Hf26–H226": [1.97, 2.13, 2.58, 3.01, 3.37, 3.68, 3.8], "Hf31–O203": [2.18, 2.19, 2.23, 2.26, 2.3, 2.47, 3.0], "Hf31–H226": [2.83, 2.79, 2.59, 2.46, 2.48, 2.7, 2.83], "O103–H226": [2.54, 2.41, 2.03, 1.5, 1.05, 0.99, 0.98]}}}, "hydrogen's_vibrations_in_r²SCAN": {"moving_atoms_with_all_others_held": ["H226"], "harmonic_modes_per_cm": {"start": [728, 1009, 1465], "top": [346, 1030, 2169], "end": [644, 1017, 3322]}, "note": "The top's unstable mode needs atoms that are held here, so it isn't among these, and the top's zero-point term keeps a mode too many.", "zero_point_energy_to_add_eV": {"barrier": {"H": 0.021, "D": 0.015}, "reverse_barrier": {"H": -0.089, "D": -0.063}, "reaction_energy": {"H": 0.11, "D": 0.078}}}, "rates": {"about": "Estimates as (kT/h) exp(−barrier/kT), with any zero-point term above, and with no entropy or tunnelling. They are for atoms that already lie as at that end, so the supply of a reactant isn't in them. A barrier under 0.15 eV has none, nor has a path with no top between its ends, or an end that is held or that lies over a dip. The isotope ratio is from the harmonic partition functions of the modes above. An error of 0.1 eV is a factor of 18 at 125 °C, and of 6 at 400 °C.", "forward at 125 °C": {"log10_per_second": {"HSE06": -28.5, "HISS": -31.6, "r²SCAN": -29.1}, "spread_in_decades": 3.1, "rate_over_that_with_D_for_every_moving_H": 0.8}, "forward at 400 °C": {"log10_per_second": {"HSE06": -11.3, "HISS": -13.2, "r²SCAN": -11.7}, "spread_in_decades": 1.9, "rate_over_that_with_D_for_every_moving_H": 0.9}}, "electrons_in_HSE06": {"gap of amorphous HfO₂, eV": 5.55, "start": {"iao_charges": {"H226": -0.33, "Hf26": 1.49, "Hf31": 1.58, "Hf2": 1.49, "Hf28": 1.58, "O103": -0.74}, "localised orbitals over the valence edge of amorphous HfO₂": [{"eV": 0.02, "spin": "both", "filling": 1.0, "largest_shares": {"H226": 0.3, "O97": 0.15, "O105": 0.14}}]}, "top": {"iao_charges": {"H226": 0.24, "Hf26": 1.33, "Hf31": 1.49, "Hf2": 1.35, "Hf28": 1.45, "O103": -0.74}, "localised orbitals over the valence edge of amorphous HfO₂": [{"eV": 3.2, "spin": "both", "filling": 1.0, "largest_shares": {"H226": 0.25, "Hf26": 0.18, "Hf2": 0.07, "O103": 0.06}}, {"eV": 5.59, "spin": "both", "filling": 0.0, "largest_shares": {"Hf26": 0.12, "Hf29": 0.05, "Hf12": 0.04, "Hf2": 0.04}}]}, "end": {"iao_charges": {"H226": 0.4, "Hf26": 1.34, "Hf31": 1.28, "Hf2": 1.39, "Hf28": 1.46, "O103": -0.72}, "localised orbitals over the valence edge of amorphous HfO₂": [{"eV": 3.14, "spin": "both", "filling": 1.0, "largest_shares": {"Hf26": 0.22, "Hf31": 0.2, "H226": 0.07, "Hf2": 0.06}}, {"eV": 5.56, "spin": "both", "filling": 0.0, "largest_shares": {"Hf26": 0.15, "Hf2": 0.1, "Hf31": 0.08, "Hf29": 0.03}}]}}, "ends_in_HSE06": {"start": [{"atom": "H226", "bonds_angstrom": {"Hf26": 1.974, "Hf2": 2.212}, "bond_angles_degrees": [113.1]}, {"atom": "Hf26", "bonds_angstrom": {"H226": 1.974, "O202": 2.03, "O183": 2.072, "O221": 2.124, "O211": 2.192, "O178": 2.233, "O99": 2.317}}, {"atom": "Hf31", "bonds_angstrom": {"O105": 2.022, "O187": 2.101, "O115": 2.126, "O223": 2.166, "O203": 2.183, "O103": 2.193, "O85": 2.337}}, {"atom": "Hf2", "bonds_angstrom": {"O103": 2.018, "O97": 2.071, "O120": 2.093, "O108": 2.095, "O211": 2.161, "O105": 2.191, "H226": 2.212}}, {"atom": "Hf28", "bonds_angstrom": {"O75": 2.013, "O115": 2.033, "O183": 2.044, "O216": 2.049, "O92": 2.109, "O212": 2.355}}, {"atom": "O103", "bonds_angstrom": {"Hf15": 2.005, "Hf2": 2.018, "Hf31": 2.193}, "bond_angles_degrees": [102.5, 107.7, 149.4]}], "end": [{"atom": "H226", "bonds_angstrom": {"O103": 0.98}}, {"atom": "Hf26", "bonds_angstrom": {"O183": 2.042, "O202": 2.067, "O221": 2.149, "O178": 2.203, "O211": 2.281, "O99": 2.34}}, {"atom": "Hf31", "bonds_angstrom": {"O105": 2.001, "O115": 2.033, "O223": 2.08, "O187": 2.162, "O103": 2.382, "O85": 2.483}}, {"atom": "Hf2", "bonds_angstrom": {"O97": 2.036, "O211": 2.069, "O120": 2.072, "O105": 2.109, "O108": 2.128, "O103": 2.168}}, {"atom": "Hf28", "bonds_angstrom": {"O75": 2.007, "O115": 2.022, "O183": 2.056, "O216": 2.075, "O92": 2.142, "O212": 2.239}}, {"atom": "O103", "bonds_angstrom": {"H226": 0.98, "Hf15": 2.098, "Hf2": 2.168, "Hf31": 2.382}, "bond_angles_degrees": [91.0, 96.4, 103.9, 105.7, 106.0, 148.4]}]}, "near_atoms_in_HSE06_angstrom": {"start": {"H226": [-1.17, 0.69, -0.2], "O103": [1.28, 0.45, 0.41], "Hf2": [-0.07, 1.37, 1.59], "O115": [0.35, -0.18, -2.1], "Hf31": [1.21, 1.65, -1.43], "O108": [-0.9, -0.42, 2.31], "O92": [-0.96, -2.46, -0.48], "O105": [0.14, 2.75, -0.1], "Hf15": [2.51, -1.1, 0.08], "Hf28": [-1.37, -1.26, -2.16], "O187": [2.83, 0.32, -1.56], "Hf26": [-3.04, 1.33, -0.26], "O211": [-2.2, 1.74, 1.72], "O55": [1.57, -2.81, 1.02], "O183": [-3.06, -0.4, -1.39], "O120": [1.25, 1.07, 3.19], "Hf21": [2.08, -0.82, -3.17], "O223": [0.04, 2.74, -2.88], "O97": [0.11, 3.29, 2.34], "O202": [-4.06, 0.05, 0.94], "O203": [2.97, 2.83, -0.9], "O186": [4.1, 1.11, 1.19], "O99": [-2.39, 3.55, -0.19], "O85": [1.91, 1.27, -3.62], "O178": [-2.84, 2.21, -2.3], "Hf29": [-0.8, 4.39, 0.88], "Si146": [0.8, 2.25, -4.3]}, "top, those over 0.1 Å from the start": {"H226": [0.0, 0.0, 0.0], "O103": [1.01, 0.18, 0.36], "Hf2": [-0.14, 1.45, 1.65], "O115": [0.39, -0.23, -2.19], "Hf31": [1.09, 1.62, -1.46], "O105": [0.28, 2.77, 0.0], "O186": [3.9, 1.08, 1.12]}, "end, those over 0.1 Å from the start": {"H226": [0.17, -0.64, 0.39], "O103": [0.91, 0.0, 0.45], "Hf2": [-0.12, 1.46, 1.68], "O115": [0.33, -0.44, -2.21], "Hf31": [0.7, 1.41, -1.46], "O105": [0.34, 2.69, 0.03], "Hf15": [2.65, -1.1, 0.07], "Hf28": [-1.48, -1.33, -2.23], "O187": [2.62, 0.42, -1.44], "Hf26": [-3.0, 1.3, -0.35], "O183": [-3.15, -0.4, -1.47], "O223": [-0.08, 2.67, -2.92], "O203": [3.25, 3.06, -0.92], "O186": [3.81, 1.06, 1.09], "O85": [1.82, 1.2, -3.67], "O178": [-2.95, 2.26, -2.33]}}, "run_times": ["r²SCAN relaxation in our DFT code (225 atoms): 109 s on 16 vCPUs (AMD EPYC).", "r²SCAN single point with a search for lower states in our DFT code, 4 runs (225 atoms): 203 to 1,101 s each on 16 vCPUs (AMD EPYC, Intel Xeon).", "sketches of the reaction's routes from a model of springs: 4 s on 2 vCPUs (AMD EPYC).", "searches for saddles and their ends with a learned potential, and not DFT (225 atoms): 11 s on one shared H100.", "r²SCAN single point in our DFT code, 4 runs (225 atoms): 76 to 106 s each on 16 vCPUs (AMD EPYC 9755).", "r²SCAN relaxation of a reaction's end in our DFT code, 8 runs (225 atoms): 100 to 312 s each on 16 vCPUs (AMD EPYC, Intel Xeon).", "r²SCAN elastic band in our DFT code (225 atoms): 797 s on 16 vCPUs (Intel Xeon).", "HSE06 relaxation in our DFT code (225 atoms): 633 s on 16 vCPUs (AMD EPYC).", "HSE06 single point with a search for lower states in our DFT code (225 atoms): 48 s on one H200.", "HSE06 relaxation of a reaction's end in our DFT code, 2 runs (225 atoms): 578 to 645 s each on 16 vCPUs (AMD EPYC, Intel Xeon 6975P-C).", "HSE06 elastic band in our DFT code (225 atoms): 2,697 s on 32 vCPUs (AMD EPYC).", "HSE06 single point with a search for lower states in our DFT code, 3 runs (225 atoms): 930 to 1,106 s each on 32 vCPUs (AMD EPYC).", "HISS single point with a search for lower states in our DFT code, 3 runs (225 atoms): 1,157 to 1,422 s each on 32 vCPUs (AMD EPYC).", "HISS single point with a search for lower states in our DFT code (225 atoms): 75 s on one H200.", "r²SCAN displacements of hydrogen in our DFT code, 3 runs (225 atoms): 178 to 187 s each on 16 vCPUs (AMD EPYC)."]}